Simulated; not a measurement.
{"formula": "MnTiO3", "space_group": "R-3c", "property": "orbital make-up of the electronic states", "method": {"name": "r²SCAN+U (U = 1.7 eV on Mn and 1.4 eV on Ti), with Löwdin's projections of the states", "program": "our DFT code", "known_error": "In our tests on eleven compounds of Cr to Ni, VASP's U, which acts on other orbitals than our DFT code's, gave the d states 1 to 9 points more of the valence edge, in one made the lowest empty state another band's, and moved the d states' centre up by up to 0.4 eV and the anion's p down by up to 0.6 in the five where those were compared, while another choice of orbitals often changes a share by 10 to 60% of itself."}, "notes": ["Our DFT code projects the states on free atoms' orbitals, made orthogonal by Löwdin's method, and our own script averages over energy, so counts and shares are approximate.", "A shell's centre is the mean energy of the middle 80% of its filled states, over all its element's atoms, and its marks are the means around their 10% and 90% points. Its count includes its share of the bonds, so a formally empty shell has one too.", "What a shell has below the lowest energy that is counted, as in the 2s bands of N, O and F, is left out, so its count can be short.", "Energies are from the valence-band top, and states are counted down to −12 eV. A shell may have gaps between its marks, so its centre is a mean and needn't be a level. Weight in a distant band can pull a mark far out, and the centre too.", "The U lowers the filled states of the shell that it acts on and raises the empty ones, so these figures depend on its size.", "The shares of the highest filled and the lowest empty state are means over any states that are degenerate with them. Those within 0.3 eV can differ, since a flatter band nearby can outweigh that state.", "The rest of the states lies in shells that aren't named, such as most elements' outer s, or in no orbital, as between the atoms. Most metals' empty p shells aren't projected on, so their neighbours' counts and shares take in part of that weight.", "The remaining notes are on the crystal's structure and ground state.", "In our tests on oxides of divalent Mn or Ni, the gap in r²SCAN with a U was mostly too narrow, by up to 1.8 eV.", "r²SCAN+U can choose the wrong magnetic order, or give one to a crystal that really has none."], "caution": "The crystal's structure or ground state is in some doubt; see the notes after the results.", "structure": {"cell": {"a": 5.254, "c": 13.3}, "sites": [["Mn", "6a", 0, 0, 0.25], ["Ti", "6b", 0, 0, 0], ["O", "18e", 0.3916, 0, 0.25]], "relaxed_in": "r²SCAN+U (U = 1.7 eV on Mn and 1.4 eV on Ti)", "starting_structure": "a calculated one from the Open Quantum Materials Database"}, "values": {"filled_shells": {"Mn 3d": {"electrons_per_atom": 5.2, "centre_eV": -2.18, "lower_mark_eV": -4.5, "upper_mark_eV": -0.3}, "Ti 3d": {"electrons_per_atom": 1.9, "centre_eV": -3.94, "lower_mark_eV": -5.2, "upper_mark_eV": -1.4}, "O 2p": {"electrons_per_atom": 5.0, "centre_eV": -3.07, "lower_mark_eV": -5.0, "upper_mark_eV": -0.9}}, "shares_within_0.3_eV_of_the_valence_band_top_percent": {"O 2p": 52, "Mn 3d": 43, "Ti 3d": 3, "the rest": 2}, "shares_within_0.3_eV_of_the_conduction_band_bottom_percent": {"Ti 3d": 94, "O 2p": 4, "Mn 3d": 1, "the rest": 1}, "shares_of_the_highest_filled_state_percent": {"O 2p": 56, "Mn 3d": 39, "Ti 3d": 3, "the rest": 2}, "shares_of_the_lowest_empty_state_percent": {"Ti 3d": 97, "Mn 3d": 1, "O 2p": 1, "the rest": 1}}, "ground_state": {"method": "r²SCAN+U", "program": "our DFT code", "energy_above_hull_meV_per_atom": 75, "magnetic_order": "antiferromagnetic"}, "notes_on_the_results": {"notes": ["The remaining notes are on the crystal's structure and ground state.", "The crystal lies 75 meV per atom above another structure of this formula, a measured one (COD 9007384) in space group R-3.", "In its magnetic order, a distortion strains the crystal by up to 0.2% and shifts atoms by up to 0.02 Å, which is averaged out in the structure that is given."]}, "run_times": {"this_property": ["Our DFT code, r²SCAN+U single point with density of states (20 atoms, 100 k-points, 968-point k-mesh for the density of states, spin-polarised): 79 s on 16 vCPUs (Intel Xeon)."]}}